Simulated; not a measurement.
{"formula": "Ga7AlO12", "space_group": "P-1", "property": "point defect", "of": {"defect": "Ga vacancy", "site": ["Ga", "2i", 0.0935, 0.0899, 0.7048]}, "method": {"name": "r²SCAN supercell at one k-point, searched from several starting structures in PBEsol, corrected for its size, and set against HSE06's band edges", "program": "VASP 6.6.1, with our DFT code for the band edges and the permittivity, and pydefect 0.10.1 for the correction", "known_error": "This sort of defect wasn't checked systematically, but donors' levels deeper than 0.1 eV were 0.4 eV from measured ones on average, and anion vacancies' 0.6 eV, and localised holes were up to 0.8 eV too deep; formation energies were 0.5 eV off for Schottky and Frenkel pairs, nearly all in halides, and a like calculation of neutral oxygen vacancies was 0.8 eV off."}, "notes": ["The remaining notes are on the crystal's structure and ground state.", "The gap in r²SCAN is typically 20 to 30% too narrow, by our tests."], "caution": "Some of these results are doubtful; see the notes after them.", "structure": {"cell": {"a": 7.48, "b": 7.593, "c": 8.363, "alpha": 72.73, "beta": 75.3, "gamma": 67.4}, "sites": [["Ga", "2i", 0.0273, 0.291, 0.2881], ["Ga", "2i", 0.0935, 0.0899, 0.7048], ["Ga", "2i", 0.1635, 0.6586, 0.0444], ["Ga", "2i", 0.2259, 0.4576, 0.4614], ["Ga", "2i", 0.2768, 0.0415, 0.0368], ["Ga", "2i", 0.3427, 0.8434, 0.4545], ["Ga", "2i", 0.4102, 0.4113, 0.7969], ["Al", "2i", 0.4709, 0.21, 0.2102], ["O", "2i", 0.0376, 0.3103, 0.5267], ["O", "2i", 0.0516, 0.276, 0.0557], ["O", "2i", 0.1235, 0.8831, 0.618], ["O", "2i", 0.1249, 0.8677, 0.1315], ["O", "2i", 0.197, 0.4721, 0.6954], ["O", "2i", 0.2207, 0.4358, 0.2195], ["O", "2i", 0.2924, 0.0622, 0.2753], ["O", "2i", 0.3099, 0.0189, 0.8047], ["O", "2i", 0.3752, 0.6338, 0.3697], ["O", "2i", 0.3802, 0.6229, 0.878], ["O", "2i", 0.4496, 0.2231, 0.4359], ["O", "2i", 0.4619, 0.1936, 0.9779]], "relaxed_in": "r²SCAN", "starting_structure": "an ordered model of a disordered alloy, made by putting other elements into a structure from the Materials Project or the Crystallography Open Database and relaxing it with the learned potential PET-OMat"}, "values": {"host_band_gap_eV": 4.38, "stable_charges": null, "transition_levels": [{"charges": "-1/-2", "above_valence_band_eV": null, "below_conduction_band_eV": null}, {"charges": "-2/-3", "above_valence_band_eV": 2.31, "below_conduction_band_eV": 2.07, "kind": "hole localised at the defect"}], "formation_energy_with_fermi_level_at_valence_band_top_eV": {"+3": 2.82, "+2": 3.4, "+1": 4.43, "-1": null, "-2": 8.96, "-3": 11.27}, "formation_energy_with_fermi_level_in_mid_gap_eV": 4.58, "growth_for_these_energies": {"favours_the_defect": "most", "chemical_potentials_from_elements_at_0_K_eV": {"Ga": -3.57}, "in_equilibrium_with": ["O₂ gas at 1000 K and 1 bar", "solid Ga₂O₃ from the Materials Project"]}, "opposite_growth": {"chemical_potentials_from_elements_at_0_K_eV": {"Ga": -0.18}, "in_equilibrium_with": ["solid Ga₂O₃ from the Materials Project", "solid GaO from our own calculations"], "adds_to_formation_energy_eV": 3.39}, "unpaired_electrons": {"-2": 1, "-3": 0}, "capture_of_a_carrier": {"charge_before": -2, "captures": "electron", "zero_phonon_line_eV": 2.07, "relaxation_energy_eV": 1.25, "mean_phonon_energy_meV": 57, "huang_rhys_factor": 22.1, "classical_barrier_to_nonradiative_capture_eV": 0.14, "emission_peak_if_radiative_eV": 0.82, "emission_width_at_300_K_eV": 0.7}}, "ground_state": {"method": "r²SCAN", "program": "our DFT code", "energy_above_hull_meV_per_atom": 2, "magnetic_order": "none"}, "notes_on_the_results": {"notes": ["Charges from +3 to −3 were calculated, in a supercell of 120 atoms whose images lie 9.7 Å apart. There, at one mean-value k-point, away from Γ, VASP relaxed 71 defect structures with PBEsol, and then, with r²SCAN, the best at each charge that the defect held. A relaxation stops, often at its first step in the second functional, once it is predicted to gain under 4 meV more in the first or 8 meV in the second, and that gain is counted. One that runs out of steps may have up to 50 meV left. The size correction (after Kumagai and Oba) uses a static permittivity of 9.6 to 12.1 by axis. Of three sites it is on the one that is lowest at a charge of −3, by 0.00 and 1.37 eV in PBEsol. Its other charges were started only there, and on another site its levels may differ. Of the seven sites that Ga has, only three were calculated.", "Aligned by the mean electrostatic potential, HSE06's valence-band top lies 0.85 eV below r²SCAN's, and its conduction-band bottom 0.31 eV above r²SCAN's, whose gap is 3.21 eV with the supercell's settings. Unless it is said below, a deep level stays put while those edges move, so its depth changes by that edge's shift.", "The level (−1/−2) isn't given: a further hole may well be held like the one before it, but this method can't show how deeply. At the level (−2/−3) the hole is localised on a pair of O that were 2.79 Å apart. Its energy is taken from the orbital that it empties, in the distorted cell with that orbital filled, since r²SCAN would spread it out, and moves with the valence-band top from r²SCAN to HSE06.", "At a charge of −3, one Ga atom nearby moves 1.8 Å, to lie between two empty sites, and then has 6 O at 1.94 to 2.01 Å. At a charge of +1, with two unpaired electrons and 62% of the atoms' spin on two O, one O atom nearby moves 1.4 Å towards the site, and then has 1 O at 1.37 Å. At a charge of +2, with three unpaired electrons and 84% of the atoms' spin on four O, one O atom nearby moves 1.5 Å towards the site, and then has 1 O at 1.31 Å. At a charge of +3, one O atom nearby moves 2.6 Å, into the empty site, and then has 2 O at 1.37 to 1.47 Å, while one other O atom moves 1.9 Å towards the site, and 4 atoms have between them formed 3 O–O bonds of 1.37 to 1.47 Å. At a charge of −2 the defect has the localised hole. It is shared by two O, which close from 2.79 to 2.41 Å and hold 47% and 42% of its orbital.", "These energies put the crystal 2 meV per atom above its competing phases of other formulas, which is within the functional's error, so it is taken as level with them, which narrows the chemical potentials' range or fixes them.", "At a charge of −2 the defect can capture an electron from the conduction-band bottom, which frees 2.07 eV. The atoms then move, by 2.4 amu^½ Å in mass-weighted distance, and give 1.25 eV to phonons, so the emission peaks at 0.82 eV. Of that relaxation, 0.30 eV is the correction for the cell's size, mostly for the ions' polarisation beyond it. The motion and its forces are only those within the cell. By the forces that set off that motion, the phonons' mean energy is 57 meV, and so the Huang–Rhys factor is 22. That makes the band 0.63 eV wide at half its height in the cold, and 0.70 eV at 300 K. The two states' parabolas cross 0.14 eV up, which is the classical barrier to capture without light. Any error in HSE06's gap passes into these energies. Stiff modes rule the phonons' mean energy, so the Huang–Rhys factor is a lower bound. In our tests in GaN, this method's emission peaks were 0.15 to 0.9 eV too low.", "At a charge of +1 at least one starting structure didn't settle, or rearranged the whole cell, and is left out. At a charge of −1 or above, the vacancy's holes can bond the anions around it in many ways. So further starting structures brought those anions together, or moved one towards the empty site. The most promising new structures, if any, were also relaxed in r²SCAN, and count where it finds them clearly lower. A still lower one isn't ruled out.", "These further numbers aren't settled. A state at a charge of −1 isn't counted, since this method can't put a further, loosely held hole on the same footing as the trapped first one. If it is counted, then by r²SCAN's own states, at +3, +2, +1, 0, −1, −2 and −3, without the trapped one, the metastable (−1/−2) lies 1.59 eV above the valence-band top, and (0/−2) lies 1.62 eV above the valence-band top.", "By this method a hole also traps itself in the perfect crystal, by 0.63 eV, so no more than the rest of its depth binds it to the defect. Whether a charge more positive than −1 is stable isn't known, since that turns on an energy that this method can't give.", "These numbers aren't settled, and are only for information. The charges that came out stable are +3, +2, +1, −2 and −3. With the Fermi level at the valence-band top, the formation energy came out at 6.04 eV at a charge of 0 and 8.71 eV or less at −1. A bound isn't a run's energy, but that of the next charge with a weakly bound carrier added. Counted from the valence-band top, the runs put the level (+3/+2) at 0.58 eV, the level (+2/+1) at 1.02 eV and the level (+1/−2) at 1.51 eV.", "O₂ is taken as no richer than at 1000 K and 1 bar, and all else is at 0 K. With the Fermi level less than 0.62 eV below the conduction-band bottom its energy is below zero, so it would form until it had pushed the Fermi level back.", "The size correction reaches 1.9 eV, so the energy at a charge of −3 is less sure. Each charge's spin was chosen at a k-point that splits degenerate levels, and in PBEsol unless another came close there, so a higher one may be the true one. Only the nearest neighbours are listed, so longer bonds may be left out. HSE06 often makes so wide a gap too narrow, by a few tenths of an eV or, in the widest, by over 2 eV, so levels may lie further from one edge or both than is given, and one just inside the true gap may be missed. The edges' error also passes into the formation energies of charged states, and of those with a shallow or localised carrier."]}, "run_times": {"this_property": ["Our DFT code, r²SCAN single point (40 atoms, 3×3×3 k-mesh): 16 s on 4 vCPUs (AMD EPYC 9R45).", "Our DFT code, HSE06 single point with band energies (40 atoms, 18 k-points, bands at 1 k-point): 4.1 min on 16 vCPUs (AMD EPYC).", "Our DFT code, r²SCAN single point with band energies (40 atoms, 48 k-points, bands at 4 k-points): 19 s on 16 vCPUs (AMD EPYC).", "Our DFT code, r²SCAN DFPT Γ-point phonons, permittivity and Born charges with their ground state (40 atoms, 3×3×3 k-mesh, further k-points of its own for the field's response): 4.3 min on 16 vCPUs (AMD EPYC).", "pydefect, finite-size charge corrections, 87 runs: 2 to 4 s each on 4 vCPUs, summing to 3.8 min.", "Its runs, timed or not, include those on the perfect crystal, and any on an element, but not those behind its hull of competing phases."]}}